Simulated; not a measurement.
{"formula": "LaNi2SbN", "space_group": "Cmcm", "property": "relaxed structure and formation energy", "method": {"name": "r²SCAN", "program": "dft", "known_error": "On compounds other than oxides and halides in our tests, it missed measured formation enthalpies by 0.06 eV per atom and volumes by 1.6% on average. Its competing phases and elements may have used any of our builds. Put on one zero, their energies agreed within 0.13 meV per atom in nine of ten, but about one magnetic run in fifty ended in another state."}, "notes": ["A learned potential took the relaxation's first steps, and DFT finished it. No distortion of lower symmetry was looked for, except any that an order of spins or orbitals brings, so the crystal may be unstable against one.", "The values with spin–orbit coupling rest on a further run, with no atom moved. All the others leave it out.", "The hull is built from a list of measured and predicted phases of these elements, in the same method. Most of those were relaxed by a learned potential and then loosely by DFT, which in a few left the potential's cell as it was.", "In our tests the cohesive energies of 22 transition metals missed by 0.4 eV per atom on average, and a compound carries its elements' errors in proportion.", "The states at the Fermi level are averaged over about 0.1 eV.", "Our list of phases has no other structure of this formula, so none was compared."], "values": {"formation_energy_eV_per_atom": -0.721, "energy_above_hull_meV_per_atom": 7, "cohesive_energy_eV_per_atom": 4.84, "band_gap_eV": 0.0, "states_at_fermi_level_per_eV_per_atom": 0.68, "unenhanced_sommerfeld_coefficient_mJ_per_K2_per_mol_of_atoms": 1.6, "density_g_per_cm3": 7.99, "volume_Å3_per_atom": 16.29, "magnetic_order": "none", "formation_energy_with_spin_orbit_eV_per_atom": -0.72, "band_gap_with_spin_orbit_eV": 0.0, "states_at_fermi_level_with_spin_orbit_per_eV_per_atom": 0.68, "dimensions_of_bonding": 3, "is_polar": false, "nearest_neighbours_Å": {"Ni–N": 1.89, "Ni–Sb": 2.55, "La–N": 2.63}, "neighbours": {"La": "4 N at 2.63 Å, 8 Ni (4 at 3.20 and 4 at 3.27 Å), 3 Sb (1 at 3.27 and 2 at 3.38 Å) and 4 La (2 at 3.63 and 2 at 3.80 Å)", "Ni": "1 N at 1.89 Å, 3 Sb at 2.55 Å, 1 Ni at 2.77 Å and 4 La (2 at 3.20 and 2 at 3.27 Å) [2 more Ni at 3.14 Å]", "Sb": "6 Ni at 2.55 Å and 3 La (1 at 3.27 and 2 at 3.38 Å)", "N": "2 Ni at 1.89 Å (180° apart) and 4 La at 2.63 Å [NNi₂La₄ octahedron]"}, "shortest_distances_of_other_pairs_Å": {"Sb–Sb": 3.8}, "lowest_mixture_of_other_formulas": [{"formula": "La2NiN2", "space_group": "I4/mmm", "share_of_atoms": 0.5, "formation_energy_eV_per_atom": -1.252, "structure_is_from": "Alexandria"}, {"formula": "NiSb", "space_group": "P6_3/mmc", "share_of_atoms": 0.4, "formation_energy_eV_per_atom": -0.255, "structure_is_from": "the Materials Project"}, {"formula": "Ni", "share_of_atoms": 0.1}], "energy_above_that_mixture_meV_per_atom": 7}, "structure": {"cell": {"a": 3.798, "b": 12.143, "c": 7.065}, "sites": [["La", "4c", 0, 0.4648, 0.25], ["Ni", "8f", 0, 0.1521, 0.0537], ["Sb", "4c", 0, 0.7344, 0.25], ["N", "4a", 0, 0, 0]], "relaxed_in": "r²SCAN", "before_relaxation": {"source": "a calculated one from the Alexandria database", "space_group": "Cmcm", "cell": {"a": 3.785, "b": 12.25, "c": 7.12}, "sites": [["La", "4c", 0, 0.4664, 0.25], ["Ni", "8f", 0, 0.1512, 0.0521], ["Sb", "4c", 0, 0.735, 0.25], ["N", "4a", 0, 0, 0]]}}, "notes_on_the_results": {"notes": ["Through its 4 N, La shares edges with 4 La, and corners with 4 La (La–N–La 180°). That count leaves out Ni and Sb.", "The formation energy is relative to double hcp La, ferromagnetic fcc Ni, rhombohedral Sb and N₂ molecules.", "No lower state came from starting with parallel or opposed spins."]}, "run_times": {"relaxation_and_ground_state": ["The learned potential PET-OMat, first guess at the structure, which DFT may not use (10 atoms): 16 s on 4 vCPUs (AMD EPYC).", "r²SCAN single point, 9 runs (10 atoms): from 19 s (216 k-points, light settings) to 69 s (216 k-points, spin-polarised, light settings) on 4 vCPUs (Intel Xeon), summing to 5.7 min.", "r²SCAN single point, 3 runs (spin-polarised, light settings): from 13 s (10 atoms, 216 k-points) to 33 s (20 atoms, 150 k-points) on 16 vCPUs (Intel Xeon), summing to 74 s.", "r²SCAN relaxation, 2 runs (10 atoms): 7 s (540 k-points, 4 steps) and 11 s (240 k-points, 5 steps) on 16 vCPUs.", "r²SCAN single point with band energies (10 atoms, 288 k-points, bands at 244 k-points): 18 s on 16 vCPUs (Intel Xeon).", "r²SCAN single point with density of states (10 atoms, 108 k-points, 864-point k-mesh for the density of states): 12 s on 16 vCPUs (Intel Xeon).", "r²SCAN+SOC single point with density of states (10 atoms, 108 k-points, 864-point k-mesh for the density of states): 21 s on 16 vCPUs (AMD EPYC).", "Together these used 62 vCPU-minutes."]}}